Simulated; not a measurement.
{"material": "amorphous B₇₀H₁₈N₁₂ at 1.861 g/cm³", "family": "covalent amorphous films", "design": {"base": "B", "second": "N", "second_percent": 12, "third": "H", "third_percent": 18, "fourth": null, "fourth_percent": 0, "packing": 75}, "nominal_atomic_percent": {"B": 70.0, "H": 18.0, "N": 12.0}, "method": "One cell of this glass, which learned potentials quenched from the melt and DFT then relaxed. One cell's values scatter about the glass's. Springs hindered gas molecules from forming while it was hot, and where there is Si they also hinder any O from bonding to C or H. The density is an input. So fast a quench leaves far more dangling bonds than a real film has, and the composition may really crystallise or unmix. VASP then calculated the cells in r²SCAN+rVV10 at one k-point, without spin. A cell counts as relaxed if no force is over 0.15 eV/Å. A learned potential proposes how the ions follow a strain or a field, and directions in which it slides are pinned. That can leave one cell's modulus a fifth too high. The moduli are Voigt's averages, an upper bound. Neighbours are counted within 0.4 Å of the sum of their covalent radii but not across four-membered rings, and their means are over the atoms other than hydrogen. The mean bond length averages each kind of bond's median, and leaves out bonds to hydrogen. The formation energy is from the elements' crystals and molecules, whose runs had their own cutoff and k-meshes, with no correction. The electrons' responses are plain r²SCAN's. The spectrum is of independent electrons on a finer mesh, with the empty bands raised by HSE06's shift. The index is at 633 nm, from ε∞ in a finite field, with that spectrum's dispersion. A defect's absorption can pull a cell's index below √ε∞.", "check_against_measurements": {"summary": "Against measurements on deposited films, at their measured densities, this method's mean error, and its root-mean-square error in a change, were: Young's modulus 15% high and 31% (9 cases, and 4 with no value); index 31% high and 76% (10 cases, and 7 with no value); dielectric constant κ 4% low and 23% (13 cases, and 1 with no value). Over amorphous materials of all sorts, they were 1% high and 2% for 50 bond lengths, and 1% high and 13% for 53 coordination numbers. The index did no better than predicting no change. No formation energy or thermal conductivity was compared.", "properties": {"Young's modulus": {"bar": "missed, with an error in a change of 31%, against a bar of 22% and 143% for predicting no change", "least_change_taken_as_resolved": "37%"}, "dielectric constant κ": {"bar": "missed, with an error in a change of 23%, against a bar of 15% and 40% for predicting no change", "least_change_taken_as_resolved": "27%"}, "mean bond length": {"bar": "missed, with an error in a change of 2.7% among films, against a bar of 2% and 22% for predicting no change", "least_change_taken_as_resolved": "4%"}, "mean coordination number": {"bar": "missed, with an error in a change of 13% (15% among films), against a bar of 10% and 69% for predicting no change", "least_change_taken_as_resolved": "17%"}}, "failed": {"refractive index": "an error in a change of 76%, against a bar of 3.5% and 18% for predicting no change"}}, "atoms_in_the_cell": {"B": 81, "H": 21, "N": 14}, "density_g_per_cm3": 1.861, "youngs_modulus_gpa": 176.922, "mean_coordination": 5.095, "mean_bond_length_angstrom": 1.734, "formation_energy_ev_per_atom": -0.05, "pressure_gpa": -1.843, "bulk_modulus_gpa": 94.016, "shear_modulus_gpa": 74.565, "failures": [], "structure_from_the_learned_potential": {"cubic_cell_side_angstrom": 9.916, "positions_angstrom": {"B": [[6.914, 4.877, 6.745], [3.629, 9.261, 8.328], [1.024, 6.985, 0.562], [8.296, 5.477, 1.688], [2.681, 2.264, 7.089], [5.604, 1.458, 8.339], [6.403, 4.454, 8.349], [2.793, 8.421, 4.15], [0.593, 9.61, 6.596], [9.683, 3.493, 7.16], [2.213, 6.767, 3.963], [1.144, 7.423, 8.761], [5.38, 8.332, 8.266], [8.373, 6.301, 4.931], [8.086, 9.112, 7.693], [6.963, 5.417, 9.679], [6.399, 9.387, 7.31], [4.522, 8.4, 3.854], [5.896, 2.056, 1.83], [2.293, 6.24, 9.435], [0.335, 9.146, 4.583], [2.341, 7.588, 5.566], [5.485, 0.764, 6.676], [0.468, 5.222, 6.766], [1.813, 4.532, 9.183], [5.361, 7.356, 4.96], [0.731, 8.033, 5.957], [9.891, 5.685, 1.182], [0.288, 4.588, 8.351], [8.778, 5.455, 9.793], [1.574, 5.249, 0.814], [0.239, 4.301, 0.102], [4.169, 0.758, 9.12], [8.119, 8.106, 9.189], [8.856, 7.517, 7.626], [6.678, 6.326, 5.444], [2.242, 5.05, 6.37], [5.016, 6.838, 3.198], [6.807, 9.106, 8.994], [1.022, 1.946, 9.456], [7.996, 6.241, 6.78], [2.777, 1.625, 0.081], [6.373, 2.821, 6.77], [7.939, 6.45, 8.658], [4.636, 9.082, 6.845], [6.184, 6.681, 1.976], [3.927, 8.206, 5.559], [1.808, 9.061, 8.631], [3.414, 6.279, 5.412], [9.118, 1.477, 4.144], [6.407, 7.329, 9.203], [2.738, 3.457, 5.862], [6.427, 3.636, 9.854], [6.434, 0.329, 2.51], [0.032, 3.913, 4.368], [0.607, 0.6, 8.337], [2.26, 2.952, 8.76], [3.762, 0.809, 7.359], [9.443, 7.167, 9.44], [1.331, 0.314, 0.011], [5.966, 4.604, 5.249], [1.033, 2.254, 7.731], [3.822, 2.299, 8.463], [1.819, 0.721, 7.037], [7.926, 3.458, 7.287], [3.975, 4.784, 6.106], [3.434, 7.396, 2.861], [3.617, 5.804, 3.513], [0.034, 5.409, 3.131], [5.288, 4.355, 7.002], [1.62, 5.713, 7.945], [5.238, 3.195, 8.206], [1.0, 3.961, 5.746], [2.991, 9.675, 9.885], [6.036, 0.457, 9.725], [9.81, 7.293, 4.635], [6.912, 2.654, 8.579], [9.554, 6.653, 6.24], [7.949, 3.825, 3.985], [6.17, 2.238, 4.433], [4.914, 5.763, 4.678]], "H": [[4.94, 9.446, 3.482], [2.232, 4.899, 1.72], [2.013, 0.486, 4.242], [0.723, 4.313, 3.152], [3.307, 9.057, 0.914], [0.716, 9.915, 0.985], [3.183, 7.63, 1.748], [7.87, 6.976, 3.123], [0.113, 2.583, 1.389], [4.976, 6.161, 0.288], [8.98, 2.53, 0.14], [7.09, 9.325, 2.851], [3.01, 2.06, 1.17], [8.934, 1.075, 7.093], [3.164, 3.203, 4.77], [3.387, 4.714, 3.119], [5.703, 4.106, 1.877], [7.981, 4.349, 1.945], [1.211, 7.836, 1.351], [3.436, 6.571, 9.479], [1.584, 9.628, 2.868]], "N": [[6.047, 1.557, 3.197], [0.773, 6.508, 3.757], [5.947, 6.406, 0.494], [6.593, 3.643, 4.311], [9.302, 0.238, 4.404], [7.541, 6.608, 2.235], [6.011, 1.812, 5.768], [1.726, 9.492, 3.873], [5.867, 3.347, 1.227], [0.025, 2.792, 0.393], [9.275, 0.184, 7.465], [6.083, 0.791, 1.17], [8.791, 5.027, 4.162], [9.005, 2.802, 3.865]]}}, "structure_relaxed_by_dft": {"cubic_cell_side_angstrom": 9.916, "positions_angstrom": {"B": [[7.035, 4.665, 6.86], [3.624, 9.242, 8.254], [1.027, 6.951, 0.526], [8.31, 5.561, 1.754], [2.71, 2.22, 7.178], [5.524, 1.386, 8.369], [6.291, 4.491, 8.406], [2.726, 8.426, 4.07], [0.621, 9.606, 6.61], [9.715, 3.354, 7.169], [2.221, 6.75, 3.931], [1.116, 7.369, 8.718], [5.438, 8.209, 8.131], [8.333, 6.368, 4.92], [8.122, 9.046, 7.723], [6.977, 5.394, 9.69], [6.438, 9.259, 7.253], [4.405, 8.562, 3.641], [5.892, 2.117, 1.873], [2.27, 6.179, 9.4], [0.285, 9.182, 4.543], [2.364, 7.611, 5.512], [5.545, 0.743, 6.701], [0.325, 5.128, 6.795], [1.796, 4.464, 9.212], [5.478, 7.808, 4.712], [0.78, 8.051, 5.924], [9.864, 5.685, 1.123], [0.252, 4.479, 8.382], [8.752, 5.355, 9.789], [1.565, 5.226, 0.823], [0.231, 4.238, 0.133], [4.177, 0.698, 9.161], [8.101, 8.055, 9.207], [8.831, 7.459, 7.654], [6.698, 6.839, 4.909], [2.103, 5.017, 6.34], [5.042, 7.003, 3.105], [6.748, 9.055, 9.005], [1.068, 1.86, 9.574], [8.283, 5.915, 6.813], [2.819, 1.53, 0.166], [6.356, 2.901, 6.841], [7.969, 6.352, 8.628], [4.741, 8.989, 6.774], [6.207, 6.782, 1.913], [3.965, 8.174, 5.469], [1.825, 9.012, 8.625], [3.296, 6.241, 5.394], [9.055, 1.546, 4.134], [6.402, 7.236, 9.156], [2.684, 3.4, 5.954], [6.441, 3.61, 9.812], [6.37, 0.41, 2.62], [9.909, 3.954, 4.283], [0.627, 0.56, 8.422], [2.319, 2.903, 8.871], [3.879, 0.83, 7.388], [9.435, 7.106, 9.491], [1.377, 0.22, 0.078], [6.05, 4.876, 5.194], [1.08, 2.203, 7.85], [3.851, 2.266, 8.56], [1.859, 0.654, 7.138], [7.997, 3.22, 7.375], [3.736, 4.84, 6.411], [3.403, 7.378, 2.795], [3.737, 5.842, 3.601], [9.902, 5.463, 3.117], [5.281, 4.438, 6.998], [1.571, 5.605, 7.931], [5.225, 3.199, 8.228], [0.899, 3.917, 5.689], [3.036, 9.557, 9.867], [6.043, 0.412, 9.821], [9.832, 7.346, 4.595], [6.861, 2.505, 8.535], [9.528, 6.746, 6.209], [7.912, 3.914, 3.923], [6.159, 2.368, 4.508], [5.032, 6.141, 4.758]], "H": [[4.637, 9.65, 3.21], [2.209, 4.912, 1.762], [1.965, 0.507, 4.11], [0.682, 4.342, 3.136], [3.404, 8.906, 0.857], [0.766, 9.794, 1.052], [3.126, 7.444, 1.665], [7.962, 7.298, 2.928], [0.155, 2.558, 1.521], [4.976, 6.084, 0.315], [9.016, 2.422, 0.283], [7.026, 9.42, 3.006], [3.094, 1.906, 1.272], [8.955, 1.023, 7.151], [3.091, 3.192, 4.827], [3.657, 4.733, 3.177], [5.804, 4.173, 1.826], [7.887, 4.464, 1.991], [1.238, 7.792, 1.32], [3.422, 6.489, 9.421], [1.479, 9.6, 2.777]], "N": [[6.031, 1.684, 3.267], [0.763, 6.55, 3.693], [5.947, 6.362, 0.486], [6.568, 3.82, 4.341], [9.289, 0.32, 4.454], [7.589, 6.77, 2.143], [6.065, 1.876, 5.83], [1.66, 9.5, 3.784], [5.912, 3.375, 1.207], [0.054, 2.723, 0.516], [9.308, 0.136, 7.524], [6.032, 0.821, 1.255], [8.762, 5.105, 4.121], [8.927, 2.86, 3.786]]}}, "run_times": ["melt and quenches on learned NEPs in LAMMPS, and an anneal on PET-MAD-S 1.6, 6 runs (114 to 116 atoms): 5,723 to 5,907 s each on 4 vCPUs (AMD EPYC).", "r²SCAN+rVV10 relaxation in VASP, 5 runs (114 to 116 atoms): 583 to 1,561 s each on 16 vCPUs (AMD EPYC, Intel Xeon).", "r²SCAN response to a field in VASP, 3 runs (114 to 116 atoms): 664 to 1,172 s each on 16 vCPUs (AMD EPYC, Intel Xeon).", "r²SCAN+rVV10 force constants in VASP, with no result: 345 s on 16 vCPUs (AMD EPYC).", "r²SCAN+rVV10 elastic constants in VASP, 5 runs (114 to 116 atoms): 851 to 1,345 s each on 16 vCPUs (AMD EPYC).", "HSE06 levels in VASP, 3 runs (114 to 116 atoms): 69 to 75 s each on 16 vCPUs (AMD EPYC).", "r²SCAN optical spectrum in VASP, 3 runs (114 to 116 atoms): 248 to 278 s each on 16 vCPUs (AMD EPYC, Intel Xeon).", "r²SCAN+rVV10 force constants in VASP, 2 runs (114 atoms): 443 to 676 s each on 16 vCPUs (AMD EPYC, Intel Xeon)."]}